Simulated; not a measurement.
{"formula": "BaYb2NiO5", "space_group": "Immm", "property": "magnetic ground state among collinear orders", "method": {"name": "r²SCAN+U (U = 2.4 eV on Ni)", "program": "dft", "known_error": "On oxides and halides with a U in our tests, it told rightly whether a magnet has a net moment or is an antiferromagnet in 158 of 184, missed measured ordered moments by 0.3 μB on average, and gave an order to 10 of 11 that really have none."}, "notes": ["The moments are spins alone, and a site's is that within a sphere whose radius is about 0.4 of its atom's shortest bond.", "A label such as O2 counts that element's sites, in the structure's order.", "The values with spin–orbit coupling rest on a further run, with no atom moved and the spins started along c. All the others leave it out.", "A real form can lie above another if it is made at high pressure or temperature. DFT can also misrank two forms, as r²SCAN puts rutile above anatase, and hcp Co above bcc.", "r²SCAN binds trivalent Yb too weakly, by about 0.6 eV for each Yb atom beyond its usual error, and divalent YbCl₂ by 0.4, in our tests against measurement. It also puts Yb's filled 4f levels too high, which narrows the gap of a compound of divalent Yb or closes it.", "The ground state's two gaps alone don't show whether spin–orbit coupling has inverted the bands.", "Beside the open 4f shell of trivalent Ce, Eu or Yb, the gap in r²SCAN+U usually opens at the 4f levels, and was 4 to 8 times too narrow in our tests on five oxides."], "caution": "Some of these results are doubtful; see the notes after them.", "structure": {"cell": {"a": 3.748, "b": 5.689, "c": 11.19}, "sites": [["Ba", "2a", 0, 0, 0], ["Yb", "4j", 0.5, 0, 0.2968], ["Ni", "2c", 0.5, 0.5, 0], ["O", "2d", 0.5, 0, 0.5], ["O", "8l", 0, 0.2395, 0.3499]], "relaxed_in": "r²SCAN+U (U = 2.4 eV on Ni)", "starting_structure": "a measured one from the Crystallography Open Database"}, "values": {"magnetic_order": "antiferromagnetic", "net_moment_μB_per_formula_unit": 0.0, "site_moments_μB": {"Yb": [0.9, -0.9], "Ni": [1.58, -1.58], "O2": [0.04, -0.04]}, "with_spin_orbit": {"sizes_of_spin_moments_μB": {"Yb": 0.82, "Ni": 1.58}}, "without_it_on_the_same_k_points": {"sizes_of_spin_moments_μB": {"Yb": 0.9, "Ni": 1.58}}}, "ground_state": {"method": "r²SCAN+U", "program": "dft", "energy_above_hull_meV_per_atom": 19}, "notes_on_the_results": {"notes": ["By their coarse meshes of k-points, the list's energies can be several meV off.", "Another structure of this formula, a measured one (COD 1006038) in space group Pnma, lies 19 meV per atom below the crystal.", "Ni spins are opposed in all of the Ni–Ni pairs at 3.75 Å. Yb spins are opposed in half of the Yb–Yb pairs at 3.56 Å and in all at 3.75 Å. The spins form alternating (101) layers, 1.1 to 1.4 Å apart. The pairs of Ni spins that O bridges at over 140° are Ni–O–Ni at 3.75 Å (180°), all opposed.", "This is the lowest state found from 12 collinear starts. The list's distances and energies, per Yb or Ni atom, are from rougher runs with fewer k-points, on the structure relaxed from parallel spins. With the two compared states relaxed and with the full k-points, this state lies 73 meV per Yb or Ni atom below parallel spins. The order that is lowest in the list ends 125 meV per Yb or Ni atom above this one. The list leaves out further states, from −52 up. In the list, the states at −63, −2.1 and 0 are metals.", "The electrons with a U may settle in several states, and this is the lowest that a search found in this cell."]}}